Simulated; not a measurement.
{"formula": "KSbSeS", "space_group": "C2", "property": "Bader charges", "method": {"name": "r²SCAN+rVV10, with Bader's analysis of the density", "program": "our DFT code", "known_error": "In our tests on over 100 crystals, our DFT code's and VASP's mean charges of an element differed by 0.01 e in the median, and by about 0.3 e at most, in perchlorates, where our DFT code's match a calculation with all the electrons."}, "notes": ["Sites are numbered by element in the order of the structure's list, and are given only where an element's atoms differ by 0.05 e or more.", "A Bader charge is not an oxidation state: in a salt it's usually smaller, and in an alloy it also counts how the atoms share the space.", "Our own script averages the atoms' charges, and gives any maximum of the density on a bond between two like atoms of a non-metal or metalloid to those atoms.", "The values leave out spin–orbit coupling.", "The remaining notes are on the crystal's structure and ground state.", "The gap in r²SCAN+rVV10 is typically 20 to 30% too narrow, by our tests."], "structure": {"cell": {"a": 8.91, "b": 9.153, "c": 7.033, "beta": 121.6}, "sites": [["K", "2a", 0, 0, 0], ["K", "2b", 0, 0.2868, 0.5], ["Sb", "2a", 0, 0.5503, 0], ["Sb", "2b", 0, 0.7369, 0.5], ["Se", "4c", 0.217, 0.5617, 0.4787], ["S", "4c", 0.198, 0.7175, 0.9645]], "relaxed_in": "r²SCAN+rVV10", "starting_structure": "a calculated one from the Open Quantum Materials Database"}, "values": {"mean_charges_e": {"K": 0.81, "Sb": 1.07, "Se": -0.89, "S": -1.0}, "charges_of_unlike_sites_e": {"Sb1": 1.12, "Sb2": 1.03}, "mean_basin_volumes_Å3": {"K": 21.5, "Sb": 28.3, "Se": 37.5, "S": 34.8}}, "ground_state": {"method": "r²SCAN+rVV10", "program": "our DFT code", "energy_above_hull_meV_per_atom": 10, "magnetic_order": "none"}, "run_times": {"this_property": ["Our DFT code, r²SCAN+rVV10 single point with Bader charges (8 atoms, 168 k-points): 54 s on 4 vCPUs (Intel Xeon)."]}}